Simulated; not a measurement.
{"capacitor": "A film of wurtzite Al₀.₆₇Sc₀.₃₃N (0001), 8 cation planes thick, at the polar bulk's lattice, between Ti-ended TiN(111) electrodes, with In in place of all the outermost cations at the top face", "model": "It's a periodic stack at 0 K, which starts as one domain with abrupt, coherent interfaces, though the search may move their outermost anions. One slab of the electrode joins the film's top to the next image's bottom, which shorts the capacitor. The cell's area is 27.6 Å², each plane has 3 of the film's cations, and the electrodes are strained onto it. The alloy is one ordered arrangement, with the same composition in every layer, and its rarer cations in zigzag chains of neighbours across the film, so its gap can differ from a random alloy's. Unless a change is named, the film starts stoichiometric, in whole bilayers. Polarisation is counted from the flat, layered form's, so it points to the metal-polar face.", "method": "Plane-wave PAW DFT in VASP 6.6.1 at 520 eV, with 6 irreducible k-points, Gaussian smearing of 0.15 eV and no spin. For each face the learned potential PET-MAD proposed structures, from a basin-hopping search of the registry and the outermost atoms' places, at one orientation of the electrode. Where it found several low ones, they were ranked by three DFT steps each, in a film of 6 cation planes whose middle was held as in the bulk. The whole stack's atoms and its third cell vector were then relaxed in r²SCAN+rVV10, with PET-MAD proposing the steps. Every other method is a single point on that structure. A barrier is the distance from the Fermi level to the film's band edge, extrapolated to its outermost cations along the straight line of the electrostatic potential at its middle's atoms, whose slope is the field. In a polar (001) fluorite that line is fitted with a tail from each face, which falls to 31% a plane, so its field is the one that the middle would have without the faces' distortions. r²SCAN+rVV10's edges are those of a crystal that repeats the film's middle, on a Γ-centred mesh and without spin–orbit coupling. Each other method's edges are those, moved by its difference from r²SCAN+rVV10 in the bulk. r²SCAN+rVV10, PBEsol, LDA and RPBE, whose gaps are too small, are each self-consistent in the whole stack. The values with HSE06's edges keep r²SCAN+rVV10's potential and Fermi level in the stack. The polarisation is the Berry phase of the crystal that repeats the middle, and the displacement field adds the electrons' response to the film's field, by PBEsol's optical permittivity. A layer's offset is null where it lacks a fifth or more of the bulk's anions. A contact is a pair within 1.2 times the sum of its covalent radii, and isn't a bond where anions lie between two metals.", "known_errors": "These ideal interfaces miss our marks against measured ones, which are rough, oxidised and full of defects. Our 52 barriers with HSE06's edges are a mean of 0.6 eV (28%) off, counting three that we couldn't calculate as wholly wrong, and their changes between electrodes 0.47 eV (94%), with 71% of signs right. In GaN the Fermi level always came out too near the valence band, by up to 1.2 eV. In our own tests, HSE06 in the whole stack differed from its edges alone by a mean of 0.15 eV, and by up to 0.7 (25%). An electrode twice as thick moved two stacks' barriers by up to 0.07 eV (3%), and Quantum ESPRESSO matched VASP's PBEsol barriers to a mean of 0.01 eV (under 1%). The barriers' changes on switching also miss our mark. Eight are a mean of 0.7 eV (130%) from measured ones, which is worse than guessing no change. SrRuO₃'s screening length on BaTiO₃ is 2.1 and 3.4 times two measured ones. An electrode twice as thick moved two stacks' changes by 0.05 eV (14 and 10%). The four built-in voltages that we checked against measurements were a mean of 1.3 V (about 190%) off, and two had the wrong sign. These energies have no measured values to be checked against. Faces of nearly the same energy can have very different barriers, and the search can miss a lower one. Between HfO₂, Hf₀.₅Zr₀.₅O₂ and ZrO₂ on one electrode, beyond the usual shift between those films, 30% of the barriers differed by over 0.25 eV (14% of their mean), and the worst by 2.5 eV, which can reverse the change on switching. So such a difference may come from the face that was found, and not from the film or electrode.", "doubts": ["The electrode is strained by up to 5.6%.", "Some of these results are doubtful; see the notes after them."], "the_film's_bulk": {"lattice": "stress-free", "atoms_in_its_cell": 12, "that_cell's_r²SCAN+rVV10_edges_A": [5.636, 5.657, 4.96], "angles_deg": [90.0, 90.0, 119.9], "gaps_eV": {"r²SCAN+rVV10": 3.28, "PBEsol": 2.8, "LDA": 2.75, "RPBE": 2.94, "TASK": 3.93, "HSE06": 4.2}, "the_polar_phase's_r²SCAN+rVV10_polarisation_across_the_film_uC_per_cm2": 106.3, "its_PBEsol_optical_permittivity": 5.7}, "the_electrodes": {"crystal": "rock-salt TiN", "face": "Ti-ended TiN(111)", "r²SCAN+rVV10_bulk_a_b_c_A": [4.222, 4.222, 4.222], "principal_strains_to_fit_the_film_percent": [-5.1, -5.6], "atomic_planes": 7, "atoms_in_its_first_plane": {"Ti": 4}}, "on_switching": {"about": "Each polarity has its own lowest interfaces, so these include any change in their bonding or registry, which a real electrode may not follow. The effective screening length is ε₀ times the barrier's change over the displacement field's, and is negative where that bonding outweighs the imperfect screening.", "the_bottom_electrode": {"electron_barrier_with_the_polarisation_pointing_away_less_towards_it_eV": {"the_methods_agree_in_sign": "yes", "PBEsol_on_a_finer_k-mesh": -1.04}}, "the_top_electrode": {"electron_barrier_with_the_polarisation_pointing_away_less_towards_it_eV": {"the_methods_agree_in_sign": "yes"}}, "built-in_voltage_as_the_top's_electron_barrier_less_the_bottom's_interpolated_to_no_displacement_field_V": {"the_methods_agree_in_sign": "yes"}, "mean_of_the_two_electron_barriers_upwards_less_downwards_eV": {"r²SCAN+rVV10": -0.98, "PBEsol": -0.87, "LDA": -0.86, "RPBE": -0.89, "the_methods_agree_in_sign": "yes"}, "energy_polarised_upwards_less_downwards_J_per_m2": {"r²SCAN+rVV10": -1.8, "PBEsol": -2.1, "LDA": -2.33, "RPBE": -1.48, "the_methods_agree_in_sign": "yes", "PBEsol_on_a_finer_k-mesh": -2.09}, "r²SCAN+rVV10_voltage_on_the_top_electrode_that_would_make_both_equally_stable_to_first_order_V": 0.84}, "what_the_change_does": {"about": "These are against the same capacitor with no change. The changed face was searched afresh, so they include any change in its reconstruction or registry, which can outweigh a small change's own effect.", "without_the_change": "It stays polar, with 106% of the bulk's polarisation across its middle.", "polarised_upwards": {"outcome": "It stays polar, with 102% of the bulk's polarisation across its middle.", "shift_of_the_top's_electron_barrier_eV": {"the_methods_agree_in_sign": "yes"}}, "polarised_downwards": {"outcome": "It stays polar, with 98% of the bulk's polarisation across its middle.", "shift_of_the_top's_electron_barrier_eV": {"r²SCAN+rVV10": 1.2, "PBEsol": 1.01, "LDA": 1.0, "RPBE": 1.05, "the_methods_agree_in_sign": "yes"}}}, "polarised_upwards": {"outcome": "It stays polar, with 102% of the bulk's polarisation across its middle.", "between_the_outermost_cation_planes_A": 17.5, "barriers_at_the_bottom_and_top_eV": {"HSE06's edges on r²SCAN+rVV10's line-up": {"for_electrons": [0.83, 1.5], "for_holes": [3.31, 2.63]}, "r²SCAN+rVV10": {"for_electrons": [0.49, 1.16], "for_holes": [2.73, 2.06]}, "PBEsol": {"for_electrons": [0.33, 0.86], "for_holes": [2.4, 1.87]}, "LDA": {"for_electrons": [0.31, 0.8], "for_holes": [2.38, 1.89]}, "RPBE": {"for_electrons": [0.41, 0.98], "for_holes": [2.47, 1.9]}, "PBEsol_on_a_finer_k-mesh": {"for_electrons": [0.32, 0.82], "for_holes": [2.42, 1.91]}}, "r²SCAN+rVV10_in_the_middle": {"upward_polarisation_of_its_structure_at_no_field_uC_per_cm2": 108.2, "upward_displacement_field_uC_per_cm2": 110.1, "strain_across_the_film_percent": 0.4}, "r²SCAN+rVV10_cation_planes_from_the_bottom": {"height_A": [0.0, 2.46, 4.94, 7.44, 9.93, 12.4, 14.92, 17.5], "cations'_offset_above_their_layer's_anions_A": [0.62, 0.51, 0.52, 0.52, 0.52, 0.51, 0.55, -1.68], "that_offset_in_the_bulk_A": [0.5, 0.5, 0.5, 0.5, 0.5, 0.5, 0.5, 0.5], "states_at_the_Fermi_level_per_eV_and_cation": [0.064, 0.0082, 0.00095, 0.00018, 0.00056, 0.0037, 0.037, 0.17], "cations'_mean_Bader_charge_e": [2.14, 2.23, 2.23, 2.23, 2.22, 2.23, 2.05, 0.18]}, "r²SCAN+rVV10_interfaces": {"bottom": {"outermost_cations_to_the_electrode's_first_plane_A": 2.46, "that_plane's_buckling_A": 0.08, "outermost_non-metals'_heights_beyond_those_cations_A": {"N": [0.18, 0.82, 0.85]}, "contacts_from_the_film_to_the_electrode": [{"pair": "N–Ti", "per_nm2": 25.3, "shortest_and_mean_A": [2.23, 2.3]}, {"pair": "Al–Ti", "per_nm2": 14.5, "shortest_and_mean_A": [2.62, 2.86]}, {"pair": "Sc–Ti", "per_nm2": 14.5, "shortest_and_mean_A": [2.68, 3.17]}], "Bader_charge_of_the_electrode's_nearer_half_e_per_nm2": 5.83, "outermost_non-metals'_mean_Bader_charges_e": {"N": -2.18}, "search": "Of 192 structures relaxed on PET-MAD, no other was distinct and low enough to try in DFT."}, "top": {"outermost_cations_to_the_electrode's_first_plane_A": 2.83, "that_plane's_buckling_A": 0.07, "outermost_non-metals'_heights_beyond_those_cations_A": {"N": [1.67, 1.68, 1.7]}, "contacts_from_the_film_to_the_electrode": [{"pair": "N–Ti", "per_nm2": 32.6, "shortest_and_mean_A": [1.95, 1.98]}, {"pair": "In–Ti", "per_nm2": 25.3, "shortest_and_mean_A": [2.87, 3.19]}], "the_film_is_reconstructed_here": "Its outermost cations lie up to 1.8 Å from the bulk's sites.", "this_face_has_reacted": "The electrode took 3 of the film's N in each cell, against 3 of its cations in a plane.", "Bader_charge_of_the_electrode's_nearer_half_e_per_nm2": 12.22, "outermost_non-metals'_mean_Bader_charges_e": {"N": -1.58}, "search": "PET-MAD relaxed 192 structures, and DFT tried 3. In J/m² over the chosen one they had 0.06, 0.00, 0.11 in r²SCAN+rVV10, roughly, and -0.12, 0.00, 0.06 on PET-MAD."}}, "r²SCAN+rVV10_structure": {"formula": "N36Sc7Al14In3Ti16", "cell_A": [[5.636, 0.0, 0.0], [-2.818, 4.905, 0.0], [2.23, 1.427, 30.312]]}}, "polarised_downwards": {"outcome": "It stays polar, with 98% of the bulk's polarisation across its middle.", "between_the_outermost_cation_planes_A": 17.64, "barriers_at_the_bottom_and_top_eV": {"HSE06's edges on r²SCAN+rVV10's line-up": {"for_electrons": [2.0, 2.28], "for_holes": [2.1, 1.82]}, "r²SCAN+rVV10": {"for_electrons": [1.66, 1.94], "for_holes": [1.52, 1.25]}, "PBEsol": {"for_electrons": [1.35, 1.57], "for_holes": [1.35, 1.13]}, "LDA": {"for_electrons": [1.3, 1.53], "for_holes": [1.35, 1.12]}, "RPBE": {"for_electrons": [1.48, 1.69], "for_holes": [1.37, 1.16]}, "PBEsol_on_a_finer_k-mesh": {"for_electrons": [1.36, 1.56], "for_holes": [1.34, 1.14]}}, "upward_field_in_the_film_MV_per_cm": {"r²SCAN+rVV10": 1.6, "PBEsol": 1.2, "LDA": 1.3, "RPBE": 1.2}, "r²SCAN+rVV10_in_the_middle": {"upward_polarisation_of_its_structure_at_no_field_uC_per_cm2": -104.2, "upward_displacement_field_uC_per_cm2": -103.4, "strain_across_the_film_percent": -0.1}, "r²SCAN+rVV10_cation_planes_from_the_bottom": {"height_A": [0.0, 2.49, 4.96, 7.44, 9.92, 12.39, 14.86, 17.64], "cations'_offset_above_their_layer's_anions_A": [-0.52, -0.49, -0.5, -0.5, -0.49, -0.49, -0.47, -2.21], "that_offset_in_the_bulk_A": [-0.5, -0.5, -0.5, -0.5, -0.5, -0.5, -0.5, -0.5], "states_at_the_Fermi_level_per_eV_and_cation": [0.045, 0.012, 0.0019, 0.00044, 0.00024, 0.0016, 0.006, 0.09], "cations'_mean_Bader_charge_e": [1.76, 2.22, 2.23, 2.23, 2.23, 2.23, 2.22, 0.56]}, "r²SCAN+rVV10_interfaces": {"bottom": {"outermost_cations_to_the_electrode's_first_plane_A": 2.59, "that_plane's_buckling_A": 0.24, "outermost_non-metals'_heights_beyond_those_cations_A": {"N": [-0.54, -0.54, -0.48]}, "contacts_from_the_film_to_the_electrode": [{"pair": "Sc–Ti", "per_nm2": 25.3, "shortest_and_mean_A": [2.79, 3.68]}, {"pair": "Al–Ti", "per_nm2": 21.7, "shortest_and_mean_A": [2.98, 3.0]}], "Bader_charge_of_the_electrode's_nearer_half_e_per_nm2": 0.15, "outermost_non-metals'_mean_Bader_charges_e": {"N": -2.23}, "search": "PET-MAD relaxed 192 structures, and DFT tried 4. In J/m² over the chosen one they had 0.00, 0.58, 0.59, 0.72 in r²SCAN+rVV10, roughly, and 0.00, 0.15, 0.19, 0.21 on PET-MAD."}, "top": {"outermost_cations_to_the_electrode's_first_plane_A": 3.28, "that_plane's_buckling_A": 0.14, "outermost_non-metals'_heights_beyond_those_cations_A": {"N": [2.2, 2.2, 2.22]}, "contacts_from_the_film_to_the_electrode": [{"pair": "N–Ti", "per_nm2": 32.6, "shortest_and_mean_A": [1.9, 1.93]}, {"pair": "In–Ti", "per_nm2": 10.9, "shortest_and_mean_A": [3.4, 3.44]}], "this_face_has_reacted": "The electrode took 3 of the film's N in each cell, against 3 of its cations in a plane.", "Bader_charge_of_the_electrode's_nearer_half_e_per_nm2": 12.91, "outermost_non-metals'_mean_Bader_charges_e": {"N": -1.48}, "search": "PET-MAD relaxed 192 structures, and DFT tried 4. In J/m² over the chosen one they had 0.11, 0.14, 0.15, 0.00 in r²SCAN+rVV10, roughly, and -0.18, -0.10, -0.09, 0.00 on PET-MAD."}}, "r²SCAN+rVV10_structure": {"formula": "N36In3Al14Sc7Ti16", "cell_A": [[5.636, 0.0, 0.0], [-2.818, 4.905, 0.0], [-1.36, 2.454, 31.079]], "atoms_x_y_z_A": "N 0.88 4.89 -6.33; N -1.94 4.89 -6.33; N -0.53 2.44 -6.33; N 2.29 2.44 -6.32; Ti 5.11 0.80 -5.07; Ti 0.88 3.25 -5.05; Ti 2.28 0.80 -5.04; Ti 3.70 3.26 -5.03; N -0.56 4.07 -3.80; N 3.71 1.64 -3.80; N 2.30 4.06 -3.80; N 0.88 1.62 -3.79; Ti 0.87 4.89 -2.75; Ti -0.50 2.47 -2.56; Ti 2.29 2.41 -2.55; Ti -1.98 4.90 -2.51; Al 3.74 3.25 -0.02; Al 0.92 1.64 -0.02; Sc 0.89 4.90 0.05; N -2.64 4.90 0.48; N 2.70 1.81 0.54; N -0.12 3.09 0.54; Al 2.77 1.68 2.43; Al -0.05 3.21 2.43; Sc -2.78 4.90 2.60; N 0.75 4.90 2.82; N 3.82 3.10 3.05; N 1.01 1.80 3.05; Al 3.74 3.21 4.93; Al 0.92 1.69 4.93; Sc 0.83 4.90 5.01; N -2.71 4.90 5.30; N 2.70 1.78 5.53; N -0.12 3.12 5.53; Al 2.77 1.67 7.41; Al -0.05 3.22 7.41; Sc -2.79 4.90 7.49; N 0.76 4.90 7.81; N 3.81 3.12 8.00; N 0.99 1.77 8.00; Al 3.74 3.22 9.88; Al 0.92 1.67 9.88; Sc 0.85 4.90 9.99; N -2.70 4.90 10.29; N 2.69 1.78 10.47; N -0.12 3.11 10.47; Al 2.77 1.68 12.35; Al -0.05 3.21 12.35; Sc -2.78 4.90 12.48; N 0.75 4.90 12.73; N 3.82 3.10 12.95; N 1.00 1.79 12.95; Al 3.72 3.22 14.84; Al 0.90 1.68 14.84; Sc 0.83 4.90 14.89; N -2.73 4.90 15.12; N 2.68 1.77 15.43; N -0.13 3.13 15.43; In 2.75 4.86 17.60; In -0.15 3.29 17.65; In 2.77 1.67 17.66; N 3.70 1.63 19.84; N -0.48 4.01 19.84; N 2.37 4.09 19.86; Ti 0.92 4.89 20.81; Ti 2.36 2.46 20.95; Ti -0.52 2.44 20.95; Ti -1.89 4.84 20.95; N 3.74 3.25 22.22; N 5.16 0.79 22.22; N 2.34 0.80 22.22; N 0.92 3.25 22.23; Ti 3.74 1.61 23.46; Ti -0.47 4.08 23.46; Ti 2.33 4.07 23.46; Ti 0.93 1.62 23.50"}}, "notes_on_the_results": {"doubts": ["With the film polarised upwards, the top face reacted in the search and isn't abrupt, as the electrode took 3 of the film's N in each cell, against 3 of its cations in a plane.", "With the film polarised downwards, the top face reacted in the search and isn't abrupt, as the electrode took 3 of the film's N in each cell, against 3 of its cations in a plane."]}, "run_times": ["r²SCAN+rVV10 relaxation of the film's bulk crystal in VASP (12 atoms): 1,844 s on 32 vCPUs (AMD EPYC).", "r²SCAN+rVV10, PBEsol, LDA, RPBE, TASK band edges of the film's bulk crystal in VASP (12 atoms): 82 s on 32 vCPUs (Intel Xeon).", "HSE06 band edges of the film's bulk crystal in VASP (12 atoms): 927 s on 32 vCPUs (AMD EPYC).", "r²SCAN+rVV10 Berry phases and PBEsol optical permittivity of the film's bulk crystal in VASP (12 atoms): 672 s on 32 vCPUs (AMD EPYC).", "r²SCAN+rVV10 relaxation of an electrode's bulk crystal in VASP (8 atoms): 752 s on 16 vCPUs (AMD EPYC).", "search for an interface's structure with the learned potential PET-MAD, 4 runs (52 atoms): 140 to 308 s each on 32 vCPUs (AMD EPYC, Intel Xeon).", "first relaxation of a capacitor with the learned potential PET-MAD, 14 runs (64 to 76 atoms): 14 to 27 s each on 8 vCPUs (AMD EPYC, Intel Xeon).", "r²SCAN+rVV10 relaxation of a capacitor in VASP, with steps from PET-MAD, 14 runs (64 to 76 atoms): 817 to 2,334 s each on 32 vCPUs (AMD EPYC, Intel Xeon).", "r²SCAN+rVV10 single point of a capacitor in VASP, with Bader charges by critic2, 3 runs (76 atoms): 509 to 829 s each on 32 vCPUs (AMD EPYC).", "PBEsol, LDA, RPBE single points of a capacitor in VASP, 3 runs (76 atoms): 489 to 921 s each on 32 vCPUs (AMD EPYC).", "PBEsol single point of a capacitor in VASP, 3 runs (76 atoms): 373 to 565 s each on 32 vCPUs (AMD EPYC).", "r²SCAN+rVV10 single point of a capacitor with spin in VASP, 3 runs (76 atoms): 1,016 to 1,335 s each on 32 vCPUs (AMD EPYC).", "single points of a capacitor in VASP, with no result, 2 runs: 703 to 1,050 s each on 32 vCPUs (AMD EPYC).", "r²SCAN+rVV10 band edges and Berry phase of a crystal that repeats the film's middle in VASP, 3 runs (12 atoms): 88 to 135 s each on 32 vCPUs (AMD EPYC).", "TASK single point of a capacitor in VASP (76 atoms): 473 s on 32 vCPUs (Intel Xeon)."]}